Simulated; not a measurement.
{"formula": "Zn3B7O13F", "space_group": "R3c", "property": "refractive index and optical absorption", "method": {"name": "r²SCAN by independent particles, moved to HSE06's gap, without excitons, local fields, phonons or spin–orbit coupling", "program": "dft", "known_error": "In our tests on 54 crystals with direct gaps over 1.2 eV, it missed the refractive index measured below the gap by 3% on average, while Abbe numbers were about a quarter too high, and absorption near the edge was often only half the measured."}, "notes": ["The onsets share the error of HSE06's gap. In our tests on 19 crystals other than halides to which it gave over 6 eV, HSE06 missed the measured gap, mostly an edge of absorption, by 0.65 eV on average, and was usually too narrow.", "The remaining notes are on the crystal's structure and ground state.", "The gap in r²SCAN is typically 20 to 30% too narrow, by our tests."], "structure": {"cell": {"a": 8.462, "c": 21.126}, "sites": [["Zn", "18b", 0.0554, 0.5275, 0], ["B", "6a", 0, 0, 0.111], ["B", "18b", 0.0055, 0.5025, 0.2575], ["B", "18b", 0.1026, 0.2053, 0.9791], ["O", "6a", 0, 0, 0.4965], ["O", "18b", 0.0232, 0.2223, 0.9203], ["O", "18b", 0.0246, 0.4364, 0.6956], ["O", "18b", 0.0661, 0.3733, 0.1376], ["O", "18b", 0.1625, 0.0024, 0.6129], ["F", "6a", 0, 0, 0.3033]], "relaxed_in": "r²SCAN", "starting_structure": "a guess, made by putting other elements into another crystal's structure, and relaxing or resizing it with learned potentials"}, "values": {"refractive_index_at_long_wavelengths": 1.65, "electronic_permittivity": 2.73, "refractive_index_at_589_nm": 1.67, "refractive_index_at_589_nm_by_polarisation": {"across c": 1.68, "along c": 1.64}, "birefringence_at_long_wavelengths": 0.032, "birefringence_at_589_nm": 0.033, "abbe_number": 83, "onset_of_direct_absorption_at_1_per_μm_eV": 6.93, "onset_above_band_gap_eV": 0.56, "onset_of_direct_absorption_at_10_per_μm_eV": 7.47, "direct_absorption_at_589_nm_per_μm": 0, "efficiency_of_an_ideal_solar_cell_0.5_μm_thick_by_direct_absorption_percent": 0.0}, "ground_state": {"method": "r²SCAN", "program": "dft", "energy_above_hull_meV_per_atom": 0, "magnetic_order": "none"}, "notes_on_the_results": {"notes": ["Every transition is moved up by 1.34 eV, which makes the least direct gap 6.37 eV, as in HSE06. That is also its band gap.", "The transition across r²SCAN's least direct gap, at Γ, is forbidden or nearly so: its Kane energy 2|p|²/m is under 0.01 eV. The first transition at that point whose mean Kane energy is 1 eV or more lies 0.75 eV higher.", "Direct absorption that is under 1 per μm, but can still matter in a thick piece, begins at the least direct gap of 6.37 eV.", "Some polarisation reaches 1 per μm at 6.68 eV, and at 6.97 eV all of them do, a spread of 0.29 eV. By axis, it is first reached at 6.97 eV across c and 6.68 eV along c."]}, "run_times": {"this_property": ["HSE06 single point with band energies (48 atoms, 16 k-points, bands at 2 k-points): 66 s on 16 vCPUs (AMD EPYC).", "r²SCAN single point with independent-particle optics (48 atoms, 50 k-points, 110 empty bands, k·p interpolation between the k-points): 15 min on 4 vCPUs (AMD EPYC).", "r²SCAN single point with independent-particle optics (48 atoms, 50 k-points, 1 k-point for the optics, 76 empty bands): 24 s on 16 vCPUs (AMD EPYC).", "Together these used 86 vCPU-minutes."]}}